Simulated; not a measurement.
{"formula": "Rb2SrV4O12", "space_group": "P4/nbm", "property": "spin–orbit splittings at the band edges", "method": {"name": "r²SCAN with spin–orbit coupling", "program": "dft", "known_error": "In our tests on 11 semiconductors with no atom heavier than tellurium, r²SCAN's split-off energies were typically 5% under the measured ones (in Carrier and Wei, arXiv:cond-mat/0403409), while its gaps are usually too narrow, and its spin splittings have had only one test against measurement (Sakano et al., arXiv:1205.3005)."}, "notes": ["The bands, and so the gap, were made self-consistent with spin–orbit coupling, with no atom moved.", "The crystal has an inversion, which with time reversal keeps every level twofold, so no band's spins are split.", "The remaining notes are on the crystal's structure and ground state.", "In a chromate or an alkali metal's vanadate, the gap in r²SCAN can be too wide, as four were by 15 to 23% in our tests."], "values": {"r²SCAN_gap_without_the_coupling_eV": 3.19, "r²SCAN_gap_with_the_coupling_eV": 3.19, "valence_top_at": "Γ", "conduction_bottom_at": "Γ", "valence_spin_splitting_meV": 0, "valence_spin_splitting_coefficient_α_eV_Å": 0, "conduction_spin_splitting_meV": 0, "conduction_spin_splitting_coefficient_α_eV_Å": 0}, "structure": {"origin_choice": 2, "cell": {"a": 11.063, "c": 5.488}, "sites": [["Rb", "4e", 0, 0, 0], ["Sr", "2a", 0.25, 0.25, 0], ["V", "8l", 0.5284, 0.25, 0.5], ["O", "8m", 0.1217, 0.8783, 0.4322], ["O", "16n", 0.0559, 0.2208, 0.261]], "relaxed_in": "r²SCAN", "starting_structure": "a calculated one from the Materials Project"}, "ground_state": {"method": "r²SCAN", "program": "dft", "energy_above_hull_meV_per_atom": 2, "magnetic_order": "none"}, "notes_on_the_results": {"notes": ["Without the coupling, neither edge is a threefold level that lies clear of the other bands, so no split-off energy is given."]}, "run_times": {"this_property": ["r²SCAN+SOC single point with band energies (38 atoms, 12 k-points, with a search for the band edges over many further k-points): 35 s on 16 vCPUs (AMD EPYC)."]}}